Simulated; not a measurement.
{"formula": "La2PtAl6", "space_group": "P-3m1", "property": "optical response and colour of a metal", "method": {"name": "r²SCAN", "program": "dft", "known_error": "In our tests on 21 metals, its reflectance near 633 nm missed the measured one by 4 percentage points in the median, but by 19 to 28 in copper, TiN and AuAl₂, and in an earlier test by 38 in VN."}, "notes": ["The spectrum is that of independent particles, without local fields or spin–orbit coupling. The free electrons' damping isn't calculated, but taken as 0.1 eV. The transitions between bands are smeared by 0.1 eV, and their lifetimes, which would smooth peaks and dips, are left out.", "A reflectance is a flat surface's at normal incidence, and the colour is that of its mirror reflection in daylight. They and ε are means over polarisations. The film is free-standing and has that mean ε, and the sunlight is AM1.5G. The sphere is far smaller than the wavelength, and a value for a range is a mean over photon energy.", "r²SCAN misplaces the f levels of La, so the transitions from or to them are unreliable.", "The lowest plasmon is taken as the first energy at which ε₁ rises through zero with an ε₂ under 2, or under 5 if that zero is sharp. The strongest peak of energy loss can lie far higher. Over 8 eV ε₁ often grazes zero, so the plasmon can be many eV wide, and another zero could have counted. Its energy hasn't been tested against measurement."], "structure": {"cell": {"a": 6.112, "c": 5.732}, "sites": [["La", "2d", "1/3", "2/3", 0.1792], ["Pt", "1a", 0, 0, 0], ["Al", "6i", 0.169, 0.831, 0.6825]], "relaxed_in": "r²SCAN", "starting_structure": "a calculated one from the Alexandria database"}, "values": {"unscreened_plasma_energy_of_free_electrons_eV": 3.68, "least_unscreened_plasma_energy_over_polarisations_eV": 3.14, "polarisation_of_plasmon_and_onset": "across c", "lowest_plasmon_eV": 14.0, "interband_onset_eV": null, "reflectance_percent": {"450 nm": 54, "550 nm": 58, "633 nm": 59, "650 nm": 60}, "permittivity_at_633_nm": {"ε1": -3.4, "ε2": 24}, "interband_ε2": {"0.5 eV": 81, "0.75 eV": 50, "1 eV": 33, "1.25 eV": 30, "1.5 eV": 29, "2 eV": 23, "3 eV": 16, "5 eV": 7.9}, "plasmonic_quality_−ε1/ε2_at_633_nm": 0.14, "colour_CIELAB": {"L*": 80, "a*": 2, "b*": 3, "C*": 3}, "sunlight_absorbed_by_an_opaque_piece_percent": 39, "daylight_through_a_10_nm_film_percent": 21, "width_of_hyperbolic_range_eV": 0.0, "absorption_of_a_small_sphere_in_water_um2_per_um3": {"400 to 700 nm": 14, "700 to 1350 nm": 4.7}, "mean_interband_ε2_from_800_to_2500_nm": 41}, "ground_state": {"method": "r²SCAN", "program": "dft", "energy_above_hull_meV_per_atom": 106, "magnetic_order": "none"}, "notes_on_the_results": {"notes": ["The free electrons' plasma energy is 3.68 eV (3.9 across c and 3.1 along c). The plasmon is given for light polarised across c, where the crystal conducts best. With the transitions between bands, the lowest plasmon lies at 14.00 eV, where that polarisation's ε₁ rises through zero and ε₂, with the free electrons' part, is 0.49.", "For light polarised across c, the ε₂ of the transitions between bands is already over 1 at 0.3 eV, the lowest energy that is looked at, so no onset is given. A clear window, in which it stays under 1 just above the plasmon, is looked for only where the plasmon lies under 5 eV.", "The absorption of a small sphere of it in water has no strong, clear peak between 0.5 and 5 eV, but rises to 68 μm² per μm³ by 5 eV. The sphere's plasmon needs ε₁ near −3.5 and a small ε₂.", "From 1.09 eV to 1.88 eV, ε₁ is negative for one polarisation and positive for another. But to count as hyperbolic it has to be larger in size than ε₂ in both, and no such range is 0.05 eV wide. Within that stretch it comes nearest at 1.17 eV, where ε is −6.0 + 34i across c and 5.2 + 27i along c."]}, "run_times": {"this_property": ["r²SCAN single point with independent-particle optics (9 atoms, 384 k-points, 113 bands, k·p interpolation between the k-points): 38 s on 4 vCPUs (AMD EPYC)."]}}